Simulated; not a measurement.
{"formula": "BaRh2Si9", "space_group": "C2/c", "property": "point defect", "of": {"defect": "Al on Si's site", "site": ["Si", "8f", 0.128, 0.4555, 0.3889]}, "method": {"name": "HSE06 supercell at one k-point, with the atoms held where r²SCAN left them after a search in PBEsol, and corrected for its size", "program": "VASP 6.6.1, with our DFT code for the band gap and the permittivities, and pydefect 0.10.1 for the correction"}, "notes": ["This method can miss carriers that trap themselves on low-spin Co in its oxides, so it may miss one on Rh here, and a shallow level may in truth be deep.", "Only the nearest neighbours are listed, so longer bonds may be left out.", "A shallow level's depth isn't the hybrid's own, since the model takes its mass and permittivity from the study in r²SCAN.", "The remaining notes are on the crystal's structure and ground state.", "In an intermetallic compound, boride, carbide or silicide of a transition metal, the gap in r²SCAN can be too wide as well as too narrow."], "caution": "Some of these results are doubtful; see the notes after them.", "values": {"host_band_gap_eV": 0.34, "stable_charges": [0, -1], "transition_levels": [{"charges": "0/-1", "above_valence_band_eV": 0.0, "below_conduction_band_eV": 0.34, "kind": "shallow acceptor"}]}, "structure": {"cell": {"a": 6.235, "b": 21.366, "c": 6.249, "beta": 90.36}, "sites": [["Ba", "4e", 0, 0.1869, 0.25], ["Rh", "4e", 0, 0.569, 0.25], ["Rh", "4e", 0, 0.9318, 0.25], ["Si", "4e", 0, 0.7504, 0.25], ["Si", "8f", 0.0006, 0.3402, 0.5248], ["Si", "8f", 0.1264, 0.0435, 0.1113], ["Si", "8f", 0.128, 0.4555, 0.3889], ["Si", "8f", 0.2267, 0.159, 0.7528]], "relaxed_in": "r²SCAN", "starting_structure": "a calculated one from the Materials Project"}, "ground_state": {"method": "r²SCAN", "program": "our DFT code", "energy_above_hull_meV_per_atom": 11, "magnetic_order": "none"}, "notes_on_the_results": {"notes": ["Charges from +1 to −1 were calculated, in a supercell of 96 atoms whose images lie 12.5 Å apart. There, at one mean-value k-point, away from Γ, VASP relaxed ten defect structures with PBEsol, and then, with r²SCAN, the best at each charge that the defect held. A relaxation stops, often at its first step in the second functional, once it is predicted to gain under 4 meV more in the first or 8 meV in the second, and that gain is counted. One that runs out of steps may have up to 50 meV left. The size correction (after Kumagai and Oba) uses a static permittivity of 30 to 45 by axis, from our DFT code's perturbation theory with r²SCAN. That functional gives this crystal a direct gap of only 0.30 eV, so the permittivity is a rough one, from a coarse k-mesh that avoids the points of high symmetry. Of three sites it is on the one that is lowest at a charge of −1, by 0.17 and 0.68 eV in PBEsol. Its other charges were started only there, and on another site its levels may differ. Of the five sites that Si has, only three were calculated.", "VASP then ran HSE06 on two of the defect's structures and on the perfect cell, with the atoms held. Those are the states that were stable in r²SCAN or might become so, and the hybrid hasn't tested any other charge. The valence-band top is the perfect cell's highest level, moved by r²SCAN's step from its k-point to the true top, and the gap of 0.3 eV is HSE06's by our DFT code.", "As the Fermi level rises through the gap, the defect's charge goes from 0 to −1. (0/−1) is shallow: no deeper state of its hole was found, and a hydrogen-like model with a calculated band mass of 0.33 free-electron masses binds it by under 0.01 eV. No positive state was found to be stable in the gap.", "Counting from the valence-band top, the study from r²SCAN's energies, in the same gap, has (0/−1) shallow, under 0.01 eV from the valence-band top by a hydrogen-like model.", "At a charge of −1, it has 5 Si at 2.43 to 2.84 Å and 3 Rh at 2.51 to 2.77 Å, where Si had 5 Si at 2.35 to 2.85 Å and 3 Rh at 2.45 to 2.70 Å.", "In HSE06 some of the charge is in a band at a charge of 0, so that state is left out.", "These further numbers aren't settled. A state at a charge of 0 isn't counted, since some of the charge is in a band. If it is counted, then by HSE06's own states, at 0 and −1, (0/−1) lies 0.07 eV above the valence-band top. The energy of so spread a hole depends on the cell. At its one k-point, the perfect crystal's highest filled level lies 0.13 eV below the valence-band top, and the hole gains up to 0.08 eV by exchange with itself."], "on_the_method": {"known_error": "Only two deep acceptors' levels were checked, which were 0.06 and 0.13 eV deeper than measured."}}, "run_times": {"this_property": ["Our DFT code, r²SCAN single point (24 atoms, 24 k-points): 6 s on 4 vCPUs (AMD EPYC 9R45).", "Our DFT code, HSE06 single point with band energies, 3 runs (24 atoms, 36 k-points): from 2.4 min (bands at 5 k-points) to 3.9 min (bands at 10 k-points) on 32 vCPUs, summing to 8.8 min.", "Our DFT code, r²SCAN single point with band energies (24 atoms, 48 k-points, bands at 4 k-points): 24 s on 4 vCPUs (Intel Xeon Platinum 8375C).", "Our DFT code, r²SCAN DFPT permittivity and Born charges with their ground state (24 atoms, 36 k-points): 35 min on 4 vCPUs (Intel Xeon).", "Our DFT code, r²SCAN DFPT Γ-point phonons with their ground state (24 atoms, 36 k-points): 3.8 min on one H100 GPU.", "pydefect, finite-size charge corrections, 10 runs: 2 to 4 s each on 4 vCPUs, summing to 33 s.", "Its runs, timed or not, include those on the perfect crystal, and the semilocal search for the defect's structures."]}}